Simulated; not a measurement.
{"formula": "La3SnSb2", "space_group": "Immm", "property": "electric field gradients and quadrupole couplings", "method": {"name": "r²SCAN+rVV10", "program": "dft", "known_error": "In our tests on 74 crystals, 83 quadrupole couplings of various elements lay typically 10% from the measured ones, and within 25% four times in five, though small ones can be far off."}, "notes": ["The gradients are for atoms at rest. Vzz is the tensor's principal value of largest size. A coupling is the size of eQVzz/h, for the isotope's tabulated quadrupole moment Q (Stone, IAEA, INDC(NDS)-0833, 2021). A site's number counts its element's sites in the structure's order.", "Spin–orbit coupling is left out, which can move the gradients at and beside Sn and Sb. In our tests it moved some heavy elements' by next to nothing, and Bi's in Bi₂Se₃ by over half."], "caution": "Some of these results are doubtful; see the notes after them.", "values": {"sites": {"La1": {"Vzz_1e21_V_per_m2": 3.19, "asymmetry": 0.37, "isotope": "139La", "quadrupole_coupling_size_MHz": 15.9, "highest_NQR_line_MHz": 3.36}, "La2": {"Vzz_1e21_V_per_m2": 1.07, "asymmetry": 0.67, "isotope": "139La", "quadrupole_coupling_size_MHz": 5.33, "highest_NQR_line_MHz": 1.09}, "Sn": {"Vzz_1e21_V_per_m2": 9.78, "asymmetry": 0.81}, "Sb": {"Vzz_1e21_V_per_m2": -0.41, "asymmetry": 0.64, "Vzz_axis": "along c", "isotope": "121Sb", "quadrupole_coupling_size_MHz": 5.36, "highest_NQR_line_MHz": 1.5}}}, "structure": {"cell": {"a": 4.547, "b": 6.526, "c": 14.104}, "sites": [["La", "2a", 0, 0, 0], ["La", "4i", 0, 0, 0.3292], ["Sn", "2d", 0.5, 0, 0.5], ["Sb", "4j", 0.5, 0, 0.166]], "relaxed_in": "r²SCAN+rVV10", "starting_structure": "a calculated one from the Alexandria database"}, "ground_state": {"method": "r²SCAN+rVV10", "program": "dft", "energy_above_hull_meV_per_atom": 95, "magnetic_order": "none"}, "notes_on_the_results": {"notes": ["At Sb, a coarser mesh of k-points changes the gradient by 18%.", "By Löwdin's projections, Sb's p orbital along the axis of Vzz holds 1.29 electrons, and the two across it 1.29 each on average. These counts move charge from anions to cations, so they compare only between sites with like neighbours, and to about 0.03 electron. In our tests an imbalance of under 0.2 electron followed the gradient poorly.", "At La1, La2 and Sn, a coarser mesh of k-points may change the gradient by up to a quarter, or by 0.04 × 10²¹ V/m² where it is small.", "Where the asymmetry is near 1, Vzz's sign and axis say little."]}, "run_times": {"this_property": ["r²SCAN+rVV10 single point with electric field gradients, 2 runs (6 atoms): 18 s (960 k-points) and 27 s (1,944 k-points) on 16 vCPUs (Intel Xeon).", "r²SCAN+rVV10 single point (6 atoms, 480 k-points): 77 s on 4 vCPUs (Intel Xeon).", "Together these used 17 vCPU-minutes."]}}